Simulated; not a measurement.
{"formula": "Hf2TiIr2In3", "space_group": "Amm2", "property": "surface energy and work function", "of": {"face": "(0 1 0)", "terminations": ["TiIn, with In at 1.48 Å beneath it as cut", "In, with Ir at 0.63 Å beneath it as cut"]}, "method": {"name": "r²SCAN on a slab", "program": "dft", "known_error": "In our r²SCAN tests, work functions were 0.2 eV too low on average and up to 0.7 (37 faces of 16 crystals), and five elements' mean surface energies within 21% of measurement; compounds' are untested."}, "notes": ["The surface stress is rough: in our test on one face of a metal, it went from 0.8 to 1.9 N/m with the mesh and the thickness.", "The slab's two sides differ, so its energy and stress are their means, and any pair of numbers is in the order of the terminations.", "The slab is bare and stoichiometric. A learned potential (PET-OMat) chose its cut and starting positions, from which r²SCAN relaxed it, with its middle held. A reconstruction may have been missed, and no other thickness was tried.", "The values leave out spin–orbit coupling."], "structure": {"cell": {"a": 3.158, "b": 12.973, "c": 7.436}, "sites": [["Hf", "4d", 0, 0.2101, 0], ["Ti", "2a", 0, 0, 0.37], ["Ir", "4e", 0.5, 0.1625, 0.2933], ["In", "2b", 0.5, 0, 0.0274], ["In", "4e", 0.5, 0.1139, 0.673]], "relaxed_in": "r²SCAN", "starting_structure": "a calculated one from the Open Quantum Materials Database", "slab": {"atoms": 16, "thickness_A": 13.0, "surface_cell": {"a": 3.16, "b": 7.44, "gamma": 90.0}}}, "values": {"mean_surface_energy_J_per_m2": 1.52, "work_function_eV": [4.14, 4.52], "mean_tensile_surface_stress_averaged_over_directions_N_per_m": 1.1, "outer_atoms_move_out_from_slab_middle_A": [{"Ti": -0.42, "In": 0.16}, {"In": 0.08}]}, "ground_state": {"method": "r²SCAN", "program": "dft", "energy_above_hull_meV_per_atom": 14, "magnetic_order": "none"}, "notes_on_the_results": {"notes": ["The cut breaks 8.5 Hf–In (3.16 Å), 8.5 In–In (2.95 to 3.02 Å), 8.5 Ti–In (3.12 Å), 8.5 Ti–Ir (2.69 Å) and 4.3 Ir–In (2.89 Å) bonds per nm², for the two new faces together.", "Another cut of this face gives 1.52 J/m²."]}, "run_times": {"this_property": ["The learned potential PET-OMat, first guess at the structure, which DFT may not use (8 atoms): 11 s on 4 vCPUs (AMD EPYC).", "The learned potential PET-OMat, screening and relaxations of candidate slabs, 3 runs (at most 112 atoms): from 37 s (1 face) to 2.9 min (12 faces) on 16 vCPUs, summing to 4.3 min.", "r²SCAN relaxation in a fixed cell, 6 runs (cell with vacuum): from 27 s (16 atoms, 60 k-points, 5 steps) to 2.5 min (48 atoms, 24 k-points, 5 steps) on 16 vCPUs (AMD EPYC), summing to 7.0 min.", "r²SCAN single point, 12 runs: from 23 s (16 atoms, 144 k-points, cell with vacuum) to 6.0 min (48 atoms, 54 k-points, cell with vacuum) on 16 vCPUs, summing to 14 min.", "Together these used 6.8 vCPU-hours.", "These runs were for 6 cuts of its faces together."]}}